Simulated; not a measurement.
{"formula": "LuCmTe3", "space_group": "Cmcm", "property": "refractive index and optical absorption", "method": {"name": "r²SCAN+rVV10 by independent particles, moved to HSE06's gap, without excitons, local fields, phonons or spin–orbit coupling", "program": "dft", "known_error": "In our test on PbTe, whose gap spin–orbit coupling nearly closes, this method falsely made it a solar cell of 28% efficiency."}, "notes": ["In a magnet one shift for all transitions is crude, and those within an ion's own shell, which colour many such crystals, are missing. With Cm, spin–orbit coupling could lower the edge by anything from almost nothing to about 1.2 eV, and no value from this spectrum is corrected for that. If p, d or f levels of Cm and Te form a band edge, spin–orbit coupling mixes them, which can brighten a weak or forbidden transition, though not one that parity forbids, and can shrink the spread between polarisations. r²SCAN+rVV10 misplaces the f levels of Cm, so the transitions from or to them are unreliable.", "Spin–orbit coupling, which is left out, may change the gap and this spectrum.", "The onsets share the error of HSE06's gap. We have no test on such magnets, and in our tests on four magnetic dioxides of actinides HSE06 missed the measured gap by 0.3 eV on average.", "The remaining notes are on the crystal's structure and ground state.", "Nearly all the compounds of Cm from which the hull is built are copies of like elements' compounds, so a missing competing phase is likelier than usual.", "The ground state's band edges weren't searched for again with spin–orbit coupling, so its gap with that may be too wide. The ground state's two gaps alone don't show whether spin–orbit coupling has inverted the bands.", "With spin–orbit coupling a gap in r²SCAN+rVV10 is usually too narrow, unless the bands are inverted, so it needn't be nearer the real one than the gap without.", "r²SCAN+rVV10 can choose the wrong magnetic order, or give one to a crystal that really has none."], "caution": "Some of these results are doubtful; see the notes after them.", "values": {"refractive_index_at_long_wavelengths": 3.18, "electronic_permittivity": 10.1, "refractive_index_at_589_nm": 3.61, "refractive_index_at_589_nm_by_polarisation": {"along a": 3.67, "along b": 3.61, "along c": 3.57}, "birefringence_at_long_wavelengths": 0.134, "birefringence_at_589_nm": 0.099, "abbe_number": null, "onset_of_direct_absorption_at_1_per_μm_eV": 1.37, "onset_above_band_gap_eV": 0.83, "onset_of_direct_absorption_at_10_per_μm_eV": 2.01, "direct_absorption_at_589_nm_per_μm": 11, "efficiency_of_an_ideal_solar_cell_0.5_μm_thick_by_direct_absorption_percent": 8.8}, "structure": {"cell": {"a": 4.231, "b": 13.953, "c": 10.622}, "sites": [["Lu", "4a", 0, 0, 0], ["Cm", "4c", 0, 0.2486, 0.25], ["Te", "4c", 0, 0.9112, 0.25], ["Te", "8f", 0, 0.3544, 0.5626]], "relaxed_in": "r²SCAN+rVV10", "starting_structure": "a guess, made by putting other elements into another crystal's structure, with its cell estimated from like compounds, by learned potentials and a fit to DFT's volumes"}, "ground_state": {"method": "r²SCAN+rVV10", "program": "dft", "energy_above_hull_meV_per_atom": 14, "magnetic_order": "antiferromagnetic", "kind_of_order_is_decided_in_this_method": false}, "notes_on_the_results": {"notes": ["Spin–orbit coupling takes much of r²SCAN+rVV10's gap, so this spectrum, which lacks it, may be far from the real one.", "Every transition is moved up by 0.26 eV, which makes the least direct gap 0.54 eV, as in HSE06. That is also its band gap.", "The transition across r²SCAN+rVV10's least direct gap is forbidden or nearly so: its Kane energy 2|p|²/m is under 0.01 eV. The first transition at that point whose mean Kane energy is 1 eV or more lies 0.85 eV higher.", "Direct absorption that is under 1 per μm, but can still matter in a thick piece, begins at the least direct gap of 0.54 eV.", "Some polarisation reaches 1 per μm at 1.36 eV, and at 1.44 eV all of them do, a spread of 0.08 eV. By axis, it is first reached at 1.36 eV along a, 1.43 eV along b and 1.44 eV along c.", "Up to 8 eV, the mean ε₂, smoothed by 0.1 eV, has a peak of 13 at 4.1 eV.", "Light of 589 nm lies above the direct gap, so the index there is the real part of a complex one, which we haven't tested and which can change fast with the wavelength. The mean index rises by 0.1006 from 656 to 486 nm, for an Abbe number of 26.0, which doesn't count, since the crystal absorbs at or near those wavelengths.", "Sunlight (AM1.5G) offers 65.4 mA/cm² above the band gap of 0.54 eV, of which a film 500 nm thick on a mirror, with no reflection at its front, absorbs 36.5. With only the radiative loss of a perfect absorber with that gap, a film's efficiency would be 8.8%.", "The remaining notes are on the crystal's structure and ground state.", "The magnetic order is undecided, since the lowest states are too close to rank with confidence.", "The gap depends on the order: in r²SCAN+rVV10 and on the same k-points, another state, with a net moment of 7.0 μB per formula unit, has a gap that is 0.07 eV narrower.", "In r²SCAN+rVV10, a gap as narrow as this crystal's is often half the real one, or less."]}, "run_times": {"this_property": ["HSE06 single point with band energies, 3 runs (20 atoms, 12 k-points, spin-polarised): from 7.0 min (bands at 2 k-points) to 8.1 min (bands at 4 k-points) on 32 vCPUs (Intel Xeon), summing to 22 min.", "PBEsol+U single point, 2 runs (20 atoms, 6 k-points, spin-polarised): 51 s each on 4 vCPUs (Intel Xeon).", "PBEsol+U search for the lowest filling of the orbitals (20 atoms, 6 k-points, spin-polarised, light settings): 32 s on 4 vCPUs (Intel Xeon).", "r²SCAN+rVV10 single point with independent-particle optics, 2 runs (20 atoms, 72 k-points, spin-polarised): 77 s (1 k-point for the optics, 95 empty bands) and 52 min (177 empty bands, k·p interpolation between the k-points) on 16 vCPUs (Intel Xeon).", "Together these used 26 vCPU-hours."]}}